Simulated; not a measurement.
{"formula": "KBaYSi2O7", "space_group": "P2_1/c", "property": "point defect", "of": {"defect": "P on Si's site", "site": ["Si", "4e", 0.3265, 0.7287, 0.3786]}, "method": {"name": "HSE06 supercell at one k-point, with the atoms held where r²SCAN left them after a search in PBEsol, and corrected for its size", "program": "VASP 6.6.1, with our DFT code for the band gap and the permittivities, and pydefect 0.10.1 for the correction"}, "notes": ["Charges from +1 to −1 were calculated, in a supercell of 96 atoms whose images lie 11.3 Å apart. There, at one mean-value k-point, away from Γ, VASP relaxed eleven defect structures with PBEsol, and then, with r²SCAN, the best at each charge that the defect held. A relaxation stops, often at its first step in the second functional, once it is predicted to gain under 4 meV more in the first or 8 meV in the second, and that gain is counted. One that runs out of steps may have up to 50 meV left. The size correction (after Kumagai and Oba) uses a static permittivity of 9.0 to 11.9 by axis. Of two sites it is on the one that is lowest at a charge of +1, by 0.00 eV in PBEsol. Its other charges were started only there, and on another site its levels may differ.", "Only the nearest neighbours are listed, so longer bonds may be left out.", "The remaining notes are on the crystal's structure and ground state.", "The gap in r²SCAN is typically 20 to 30% too narrow, by our tests."], "caution": "Some of these results are doubtful; see the notes after them.", "values": {"host_band_gap_eV": 6.49, "stable_charges": [1, -1], "transition_levels": [{"charges": "+1/-1", "above_valence_band_eV": 5.2, "below_conduction_band_eV": 1.28}]}, "structure": {"cell": {"a": 9.78, "b": 5.729, "c": 14.237, "beta": 117.01}, "sites": [["K", "4e", 0.0041, 0.2347, 0.1351], ["Ba", "4e", 0.4648, 0.2309, 0.328], ["Y", "4e", 0.2612, 0.2406, 0.5218], ["Si", "4e", 0.171, 0.7447, 0.1464], ["Si", "4e", 0.3265, 0.7287, 0.3786], ["O", "4e", 0.0088, 0.2404, 0.4361], ["O", "4e", 0.1777, 0.7029, 0.7638], ["O", "4e", 0.2577, 0.0013, 0.6513], ["O", "4e", 0.2639, 0.5395, 0.6271], ["O", "4e", 0.2998, 0.0347, 0.9083], ["O", "4e", 0.3239, 0.5807, 0.9612], ["O", "4e", 0.4798, 0.7431, 0.3613]], "relaxed_in": "r²SCAN", "starting_structure": "a measured one from the Crystallography Open Database"}, "ground_state": {"method": "r²SCAN", "program": "our DFT code", "energy_above_hull_meV_per_atom": 0, "magnetic_order": "none"}, "notes_on_the_results": {"notes": ["VASP then ran HSE06 on four of the defect's structures and on the perfect cell, with the atoms held. Those are the states that were stable in r²SCAN or might become so, and the hybrid hasn't tested any other charge. The valence-band top is the perfect cell's highest level, moved by r²SCAN's step from its k-point to the true top, and the gap of 6.5 eV is HSE06's by our DFT code.", "As the Fermi level rises through the gap, the defect's charge goes from +1 to −1. (+1/−1) lies 5.20 eV above the valence-band top and 1.28 eV below the conduction-band bottom. It takes more than one electron at once (negative U), and there the charge 0 lies 1.13 eV higher.", "Counting from the valence-band top, the study from r²SCAN's energies, in the same gap, has (+1/−1) at 5.10 eV.", "At a charge of +1, it has 4 O at 1.52 to 1.58 Å, where Si had 4 O at 1.61 to 1.67 Å. At a charge of −1, it has 3 O at 1.61 Å, where Si had 4 O at 1.61 to 1.67 Å (of which 1 O is now 3.30 Å away), and 2 O atoms have moved 1.3 to 1.8 Å away from the defect's site.", "HSE06 often makes so wide a gap too narrow, by a few tenths of an eV or, in the widest, by over 2 eV, so levels may lie further from one edge or both than is given, and one just inside the true gap may be missed."], "on_the_method": {"known_error": "Twenty donors' levels were 0.13 eV from measured ones on average, but the eight deeper than 0.1 eV were 0.3 off and the worst 1.2."}}, "run_times": {"this_property": ["Our DFT code, r²SCAN single point (48 atoms, 18 k-points): 10 s on 16 vCPUs (AMD EPYC).", "Our DFT code, HSE06 single point (48 atoms, 8 k-points): 2.5 min on 32 vCPUs (AMD EPYC).", "Our DFT code, r²SCAN single point with band energies (48 atoms, 30 k-points, bands at 4 k-points): 16 s on 16 vCPUs (AMD EPYC).", "Our DFT code, r²SCAN DFPT Γ-point phonons, permittivity and Born charges with their ground state (48 atoms, 18 k-points, further k-points of its own for the field's response): 2.6 min on 16 vCPUs (AMD EPYC).", "pydefect, finite-size charge corrections, 18 runs: 2 to 6 s each on 4 vCPUs, summing to 53 s.", "Its runs, timed or not, include those on the perfect crystal, and the semilocal search for the defect's structures."]}}